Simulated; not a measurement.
{"formula": "TaNiAu", "space_group": "Imm2", "property": "Mössbauer parameters", "of": {"nucleus": "197Au"}, "method": {"name": "r²SCAN", "program": "dft", "known_error": "Those of linear gold(I) were 11 to 38% too small, and those of square-planar gold(III) up to 1.9 mm/s off, most of all where the measured one is near zero."}, "notes": ["Spin–orbit coupling is left out, which can move the gradients at and beside Ta and Au. In our tests it moved some heavy elements' by next to nothing, and Bi's in Bi₂Se₃ by over half.", "The line was fitted to shifts from −1.47 to +2.45 mm/s, so one outside that range may be further off."], "structure": {"cell": {"a": 2.976, "b": 3.611, "c": 8.391}, "sites": [["Ta", "2a", 0, 0, 0], ["Ni", "2a", 0, 0, 0.3466], ["Au", "2a", 0, 0, 0.6801]], "relaxed_in": "r²SCAN", "starting_structure": "a calculated one from the Alexandria database"}, "values": {"sites": {"Au": {"isomer_shift_mm_per_s": null, "quadrupole_splitting_mm_per_s": 0.69, "Vzz_1e21_V_per_m2": 6.23, "asymmetry": 0.49, "Vzz_axis": "along a (towards a neighbouring Au)"}}}, "ground_state": {"method": "r²SCAN", "program": "dft", "energy_above_hull_meV_per_atom": 56, "magnetic_order": "none"}, "notes_on_the_results": {"notes": ["The parameters are for atoms at rest. Velocities are for the γ ray of 77.3 keV. The splitting has the sign of eQVzz, for the ground level's tabulated quadrupole moment Q of +547 mb (Stone, IAEA, INDC(NDS)-0833, 2021).", "At Au the isomer shift comes out as +4.60 mm/s.", "By Löwdin's projections in the DFT code, Au's d orbitals hold 9.48 electrons, and dxy + dx²−y² − (dxz + dyz)/2 − dz² is −0.07, with z along the axis of Vzz. These counts move charge from anions to cations, so they compare only between sites with like neighbours, and to about 0.03 electron. A positive imbalance makes Vzz more positive, but uneven p orbitals, which aren't counted, often outweigh it.", "The isomer shift is against a source in Pt, from the density at the nucleus by a straight line that is fitted to the measured shifts of 12 sites. It misses those by nearly a fifth of their range, so the shift isn't given as a value."]}, "run_times": {"this_property": ["r²SCAN single point with electric field gradients (3 atoms, 24,000 k-points): 2.8 min on 4 vCPUs (Intel Xeon).", "r²SCAN single point with electric field gradients on a coarser k-mesh as a check (3 atoms, 9,000 k-points): 65 s on 4 vCPUs (Intel Xeon).", "r²SCAN single point (3 atoms, 4,608 k-points): 22 s on 4 vCPUs (AMD EPYC).", "Together these used 17 vCPU-minutes."]}}